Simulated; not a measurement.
{"formula": "YZnGa", "space_group": "P6_3/mmc", "property": "orbital make-up of the electronic states", "method": {"name": "r²SCAN, with Löwdin's projections of the states", "program": "our DFT code", "known_error": "In our tests on 61 crystals, our DFT code and VASP agreed within 0.05 eV on a centre and 1 point on a share nine times in ten, but another choice of orbitals often changes a share by 10 to 60% of itself, and typically moves a centre by 0.1 eV, or by 0.3 for an early metal's d and 0.7 for a metal's p."}, "notes": ["Our DFT code projects the states on free atoms' orbitals, made orthogonal by Löwdin's method, and our own script averages over energy, so counts and shares are approximate.", "A shell's centre is the mean energy of the middle 80% of its filled states, over all its element's atoms, and its marks are the means around their 10% and 90% points. Its count includes its share of the bonds, so a formally empty shell has one too.", "In our tests against measurement (in arXiv:1505.05245 and arXiv:2007.11150), r²SCAN put the d states of Zn and Cd 1.6 to 3.2 eV too high.", "Energies are from the Fermi level, and states are counted down to −17 eV. A shell may have gaps between its marks, so its centre is a mean and needn't be a level. Weight in a distant band can pull a mark far out, and the centre too.", "Densities of states are of both spins, and are converged to about 5%, except beside narrow peaks and in dips. Those at the Fermi level are averaged over about 0.1 eV, so beside a steep edge they take in its tail.", "The rest of the states lies in shells that aren't named, such as most elements' outer s, or in no orbital, as between the atoms. Most metals' empty p shells aren't projected on, so their neighbours' counts and shares take in part of that weight.", "The d shell of Y is wide enough to take in part of the neighbours' states, so its weight in the filled states and at the Fermi level can be too high.", "The remaining notes are on the crystal's structure and ground state.", "A real form can lie above another if it is made at high pressure or temperature. DFT can also misrank two forms, as r²SCAN puts rutile above anatase, and hcp Co above bcc."], "caution": "The crystal's structure or ground state is in some doubt; see the notes after the results.", "structure": {"cell": {"a": 4.351, "c": 7.348}, "sites": [["Y", "2a", 0, 0, 0], ["Zn", "2c", "1/3", "2/3", 0.25], ["Ga", "2d", "1/3", "2/3", 0.75]], "relaxed_in": "r²SCAN", "starting_structure": "a calculated one from the Materials Project"}, "values": {"filled_shells": {"Y 4d": {"electrons_per_atom": 2.2, "centre_eV": -2.19, "lower_mark_eV": -6.6, "upper_mark_eV": -0.3}, "Zn 3d": {"electrons_per_atom": 9.9, "centre_eV": -7.51, "lower_mark_eV": -7.8, "upper_mark_eV": -7.2}, "Ga 4s": {"electrons_per_atom": 1.3, "centre_eV": -6.68, "lower_mark_eV": -8.5, "upper_mark_eV": -3.2}, "Ga 4p": {"electrons_per_atom": 3.0, "centre_eV": -2.18, "lower_mark_eV": -5.6, "upper_mark_eV": -0.6}}, "states_at_the_fermi_level_per_eV_per_atom": 0.39, "mean_states_per_eV_per_atom_in_ranges_from_the_fermi_level": {"−1.5 to 0 eV": 0.56, "−0.3 to 0 eV": 0.37, "0 to 0.3 eV": 0.44, "0 to 1.5 eV": 0.42}, "shares_at_the_fermi_level_percent": {"Y 4d": 70, "Ga 4p": 20, "Zn 3d": 1, "Ga 4s": 1, "the rest": 9}, "states_at_the_fermi_level_per_eV_per_atom_of_its_element": {"Y 4d": 0.8, "Zn 3d": 0.015, "Ga 4s": 0.006, "Ga 4p": 0.23}}, "ground_state": {"method": "r²SCAN", "program": "our DFT code", "energy_above_hull_meV_per_atom": 24, "magnetic_order": "none"}, "notes_on_the_results": {"notes": ["Within 1.5 eV of the Fermi level the density of states, per eV and atom and averaged over about 0.1 eV, is highest (0.72) at −1.05 eV. It stays above half of that from −2.23 to −0.18 eV. Within 1.5 eV of the Fermi level it is lowest (0.30) at the upper end of that range.", "The remaining notes are on the crystal's structure and ground state.", "The crystal lies 24 meV per atom above another structure of this formula, one built by analogy with a form of ErZnGa, in space group P6_3mc."]}, "run_times": {"this_property": ["Our DFT code, r²SCAN single point with density of states (6 atoms, 500 k-points, 2,601-point k-mesh for the density of states): 11 s on 4 vCPUs (AMD EPYC)."]}}